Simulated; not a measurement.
{"formula": "BaZnAsF", "space_group": "P4/nmm", "property": "thermal expansion", "method": {"name": "the quasi-harmonic approximation to first order (Grüneisen's relation), by finite displacements in r²SCAN", "program": "The DFT code for the forces and stresses, with our own scripts for the phonons and their sums", "known_error": "In our test of r²SCAN on 31 insulators without moments, mostly simple and all bonded in three dimensions, the mean coefficient near 300 K was typically 9% from the measured one, and nine in ten were within 20%, while the seven whose axes were compared, all uniaxial, were typically 1 × 10⁻⁶/K off along an axis and 4 at worst, which a crystal that expands more may exceed."}, "notes": ["The phonons are frozen waves at 6 special wavevectors, in supercells of up to 32 atoms, with the crystal pulled and pushed by up to 0.8%.", "The modes and the stiffness are kept as at 0 K, so above 300 K a real crystal's coefficient usually rises further than these do.", "The full quasi-harmonic approximation, which lets the crystal soften as it swells, tends to overshoot in insulators. Here the full approximation takes each frequency as a straight line in the strain. In our test on seven cubic crystals, a fifth to a third of its rise over the first-order value came from that simplification.", "The listed modes are at the volume of 0 K, and their Grüneisen parameters are for pressure from all sides. A single mode's is less sure than a group's, above all at a low frequency.", "Left out are defects, melting and other changes of phase, and any anharmonicity beyond the modes' shift with strain.", "A mean coefficient is over the directions, and at one temperature unless a range is named. The bulk moduli are Reuss's bound. Those at 0 and 300 K are the static lattice's at those temperatures' volumes, so they have only the softening that comes from swelling. The modes are grouped by frequency, and their Grüneisen parameters are weighted by heat capacity. Those, the thermal pressures and any compliances are at the volume of 0 K with zero-point motion, and the mean coefficient is the thermal pressure over three times the modulus there.", "Wavevectors q are in the reciprocal axes of the conventional cell."], "caution": "Some of these results are doubtful; see the notes after them.", "structure": {"origin_choice": 2, "cell": {"a": 4.234, "c": 9.566}, "sites": [["Ba", "2c", 0.25, 0.25, 0.3366], ["Zn", "2a", 0.75, 0.25, 0], ["As", "2c", 0.25, 0.25, 0.8455], ["F", "2b", 0.75, 0.25, 0.5]], "relaxed_in": "r²SCAN", "starting_structure": "a calculated one from the Materials Project"}, "values": {"mean_linear_expansion_at_300_K_1e-6_per_K": 16.3, "expansion_by_axis_at_300_K_1e-6_per_K": {"a": 17.1, "b": 17.1, "c": 14.7}, "thermal_pressure_by_axis_at_300_K_MPa_per_K": {"a": 2.9, "b": 2.9, "c": 2.4}, "compliances_at_0_K_per_TPa": {"S11 + S12": 10.1, "S13": -5.03, "S33": 18.4}, "mean_linear_expansion_by_temperature_1e-6_per_K": {"100 K": 11.8, "200 K": 15.4, "300 K": 16.3, "400 K": 16.6, "500 K": 16.8, "700 K": 16.9, "1000 K": 17.0, "1300 K": null}, "mean_linear_expansion_from_300_to_1000_K_1e-6_per_K": 16.8, "fully_quasi_harmonic_expansion_at_300_K_1e-6_per_K": 17.7, "mean_gruneisen_parameter_at_300_K": 1.44, "mean_frequency_by_third_of_the_modes_cm-1": {"lowest": 76, "middle": 142, "highest": 226}, "gruneisen_parameter_by_third_of_the_modes": {"lowest": 1.4, "middle": 1.5, "highest": 1.4}, "part_of_mean_expansion_by_third_of_the_modes_1e-6_per_K": {"lowest": 5.7, "middle": 5.7, "highest": 4.9}, "thermal_pressure_at_300_K_MPa_per_K": 2.6, "zero_point_swelling_percent_of_volume": 0.54, "volume_at_300_K_Å3_per_atom": 21.78, "density_at_300_K_g_per_cm3": 5.65, "static_bulk_modulus_GPa": 55, "bulk_modulus_at_0_K_GPa": 54, "bulk_modulus_at_300_K_GPa": 52, "heat_capacity_at_constant_pressure_at_300_K_J_per_K_mol_atoms": 24.2, "specific_heat_at_300_K_J_per_g_K": 0.327, "calculated_wavevectors": [{"at": "q = (0, 0, 1/4)", "percent_of_zone": 6.2, "modes_as_cm-1_and_gruneisen_parameter": [[21, 2.3], [21, 2.3], [31, 1.4], [56, 2.2], [56, 2.2], [79, 1.6], [79, 1.6], [86, 1.4], [91, 1.7], [91, 1.7], [127, 1.4], [140, 2.1], [140, 2.1], [141, 1.1], [165, 2.0], [165, 2.0], [180, 1.04], [202, 1.69], [202, 1.69], [204, 1.7], [227, 0.8], [259, 1.22], [259, 1.22], [351, 0.97]]}, {"at": "q = (1/4, 0, 1/4)", "percent_of_zone": 25.0, "modes_as_cm-1_and_gruneisen_parameter": [[43, 1.8], [45, 1.3], [56, 0.7], [63, 1.9], [79, 1.6], [80, 1.9], [85, 1.8], [87, 1.7], [111, 1.5], [114, 1.0], [120, 1.4], [130, 1.4], [144, 2.1], [162, 2.0], [169, 1.7], [175, 1.32], [181, 1.24], [200, 1.19], [207, 1.67], [211, 1.6], [244, 1.2], [249, 1.13], [251, 1.27], [274, 1.18]]}, {"at": "q = (1/2, 0, 1/4)", "percent_of_zone": 12.5, "modes_as_cm-1_and_gruneisen_parameter": [[64, 0.6], [64, 0.6], [71, 1.8], [71, 1.8], [75, 1.5], [75, 1.5], [88, 1.4], [88, 1.4], [119, 1.4], [119, 1.4], [134, 1.6], [134, 1.6], [154, 2.0], [154, 2.0], [178, 1.31], [178, 1.31], [188, 1.22], [188, 1.22], [220, 1.5], [220, 1.5], [232, 1.42], [232, 1.42], [260, 1.13], [260, 1.13]]}, {"at": "q = (1/4, 1/4, 1/4)", "percent_of_zone": 25.0, "modes_as_cm-1_and_gruneisen_parameter": [[58, 1.7], [61, 0.8], [65, 1.1], [79, 1.9], [80, 1.1], [93, 1.6], [104, 1.7], [105, 1.2], [111, 1.6], [114, 1.4], [114, 0.8], [128, 1.4], [154, 2.0], [159, 2.0], [171, 1.52], [173, 1.19], [188, 1.25], [194, 1.67], [199, 1.25], [209, 1.78], [227, 1.38], [237, 1.37], [268, 1.06], [280, 1.11]]}, {"at": "q = (1/2, 1/4, 1/4)", "percent_of_zone": 25.0, "modes_as_cm-1_and_gruneisen_parameter": [[71, 1.1], [71, 1.1], [84, 1.1], [84, 1.1], [88, 1.4], [88, 1.4], [97, 1.5], [97, 1.5], [115, 1.1], [115, 1.1], [133, 1.4], [133, 1.4], [157, 1.9], [157, 1.9], [175, 1.29], [175, 1.29], [192, 1.31], [192, 1.31], [202, 1.55], [202, 1.55], [218, 1.68], [218, 1.68], [281, 1.06], [281, 1.06]]}, {"at": "q = (1/2, 1/2, 1/4)", "percent_of_zone": 6.2, "modes_as_cm-1_and_gruneisen_parameter": [[81, 1.5], [81, 1.5], [87, 1.3], [87, 1.3], [93, 0.9], [93, 0.9], [98, 2.0], [98, 2.0], [118, 0.5], [118, 0.5], [133, 1.1], [133, 1.1], [163, 1.9], [163, 1.9], [174, 1.27], [174, 1.27], [185, 1.76], [185, 1.76], [193, 1.36], [193, 1.36], [213, 1.8], [213, 1.8], [292, 1.03], [292, 1.03]]}]}, "measured": ["The measured bulk modulus is 56 GPa, at room temperature, by x-ray diffraction under pressure, on a polycrystal (Chen et al., Chinese Physics B, 2016)."], "ground_state": {"method": "r²SCAN", "program": "dft", "energy_above_hull_meV_per_atom": 0, "magnetic_order": "none"}, "notes_on_the_results": {"notes": ["As a check, a set that samples the zone more coarsely (2 special wavevectors, in supercells of up to 32 atoms) gives a mean coefficient of 16.3 × 10⁻⁶/K and a mean Grüneisen parameter of 1.44, both at 300 K. Along an axis the two sets' coefficients differ by up to 0.1 × 10⁻⁶/K. Both sets were chosen by the learned potentials PET-OMAD and PET-MAD, which give 17.0 and 15.3 × 10⁻⁶/K for the mean coefficient at 300 K, on structures that the potentials relaxed and DFT didn't.", "By 1300 K its length along an axis has changed by over 1.7%, beyond which this first-order theory isn't trusted. At face value, and if the crystal stays solid, its mean coefficient is 17.0 × 10⁻⁶/K at 1300 K, which isn't counted as a result.", "In the coarser set of wavevectors, the Grüneisen parameters of the groups of modes differ by up to 0.01, and their mean frequencies by up to 1%.", "No mode at these wavevectors has a negative Grüneisen parameter.", "In DFT the crystal has no imaginary mode at the wavevectors that were calculated for these numbers, near the volume that zero-point motion gives it. It is stable throughout the zone in the learned potentials PET-OMAD, PET-MAD and PET-OMat, on structures that the potentials relaxed and DFT didn't.", "A separate calculation of its harmonic spectrum, by frozen waves, found no imaginary mode at its own wavevectors.", "The remaining notes are on the crystal's structure and ground state.", "At its size, the gap in r²SCAN is typically 20 to 40% too narrow, by our tests, and can be under half the real one."]}, "run_times": {"this_property": ["The learned potential PET-OMAD, relaxation, and quasi-harmonic phonons in supercells (8-atom unit cell): 2.0 min on 4 vCPUs (AMD EPYC).", "The learned potential PET-MAD, relaxation, and quasi-harmonic phonons in supercells (8-atom unit cell): 2.7 min on 4 vCPUs (AMD EPYC).", "The learned potential PET-OMat, relaxation, and quasi-harmonic phonons in supercells (8-atom unit cell): 2.0 min on 4 vCPUs (AMD EPYC).", "r²SCAN single point, 14 runs (8 atoms, 294 k-points): 8 to 15 s each on 4 vCPUs (AMD EPYC), summing to 2.5 min.", "r²SCAN single point, 148 runs (32 atoms): from 45 s (90 k-points) to 1.9 min (96 k-points) on 16 vCPUs, summing to 3.4 h.", "Together these used 55 vCPU-hours."]}}